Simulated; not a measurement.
{"formula": "BaCa6V4O17", "space_group": "R-3m", "property": "Seebeck coefficient against doping and temperature", "of": {"carriers": "holes"}, "method": {"name": "Boltzmann equation at a constant relaxation time, on HSE06's bands with spin–orbit coupling, as our own script fitted them to its levels and r²SCAN's", "program": "The DFT code and BoltzTraP2 26.3.1", "known_error": "In our only tests with gaps over 1 eV in r²SCAN, on three oxides and TiCoSb, whose gaps reach 2.2 eV, it fell short of all 14 measured coefficients, typically by a third. Our checks add no k-points between the lines that a note describes, so a value can occasionally be off by several times what they show, above all where many bands cross near an edge, as in a supercell."}, "notes": ["Each mass is that of one parabolic band with as many holes and the same conductivity or Seebeck coefficient.", "The values without an axis are for grains of all orientations side by side.", "While one sign of carrier conducts, the coefficient depends on how the relaxation time changes with energy, and not on its length. The second set of values has scattering in proportion to the density of states, which in doped crystals missed measurements by more, nearly always falling short, and sometimes had the wrong sign.", "The highest power factor is sought among the dopings of 10¹⁷ to 10²¹ per cm³ that give the coefficient the carriers' own sign, and leave the Fermi level within 0.5 eV of the gap.", "Doping only moves the Fermi level in the static crystal's bands, which is crude at 10²¹ per cm³. Phonon drag and polarons are left out, and whether the crystal can be so doped or so heated isn't calculated.", "The remaining notes are on the crystal's structure and ground state.", "In our tests on thirteen oxides of pentavalent V, the gap in r²SCAN was from 13% narrower than the measured one to 30% wider, and more often wider."], "caution": "Some of these results are doubtful; see the notes after them.", "values": {"net_doping_per_cm3": [1e+18, 1e+19, 1e+20, 1e+21], "seebeck_coefficient_microvolt_per_K": {"300 K": [768, 569, 370, 165], "600 K": [784, 586, 387, 181], "900 K": [794, 596, 397, 192]}, "seebeck_coefficient_with_scattering_by_density_of_states_microvolt_per_K": {"300 K": [767, 569, 370, 165], "600 K": [785, 586, 387, 182], "900 K": [795, 597, 398, 193]}, "seebeck_coefficient_by_axis_microvolt_per_K": {"a": {"300 K": [772, 574, 375, 170], "600 K": [786, 587, 388, 182], "900 K": [792, 594, 395, 189]}, "c": {"300 K": [755, 556, 357, 151], "600 K": [780, 581, 382, 177], "900 K": [801, 603, 404, 202]}}, "conductivity_over_relaxation_time_1e18_per_ohm_m_s": {"300 K": [0.00041, 0.0041, 0.04, 0.35], "600 K": [0.00019, 0.0019, 0.019, 0.17], "900 K": [0.00013, 0.0013, 0.012, 0.11]}, "conductivity_over_relaxation_time_by_axis_1e18_per_ohm_m_s": {"a": {"300 K": [0.00045, 0.0045, 0.045, 0.39], "600 K": [0.00022, 0.0022, 0.022, 0.19], "900 K": [0.00014, 0.0014, 0.014, 0.13]}, "c": {"300 K": [0.00031, 0.0031, 0.031, 0.26], "600 K": [0.00014, 0.0014, 0.014, 0.12], "900 K": [9e-05, 0.0009, 0.0089, 0.08]}}, "fermi_level_below_the_valence_band_top_eV": {"300 K": [-0.21, -0.15, -0.09, -0.02], "600 K": [-0.44, -0.32, -0.2, -0.08], "900 K": [-0.68, -0.5, -0.32, -0.14]}, "conductivity_mass_in_electron_masses": {"300 K": [69, 69, 70, 81], "600 K": [150, 150, 150, 170], "900 K": [220, 220, 230, 250]}, "seebeck_mass_in_electron_masses": {"300 K": [8.4, 8.4, 8.2, 7.0], "600 K": [4.8, 4.8, 4.7, 4.1], "900 K": [3.4, 3.4, 3.4, 3.0]}, "highest_power_factor_over_relaxation_time_1e10_W_per_m_K2_s": {"300 K": 1.0, "600 K": 0.57, "900 K": 0.42}, "doping_at_that_power_factor_per_cm3": {"300 K": 6e+20, "600 K": 8e+20, "900 K": 9e+20}, "seebeck_coefficient_at_that_power_factor_microvolt_per_K": {"300 K": 207, "600 K": 206, "900 K": 206}, "gap_of_these_bands_eV": 4.08}, "structure": {"cell": {"a": 7.245, "c": 26.159}, "sites": [["Ba", "3a", 0, 0, 0], ["Ca", "18h", 0.1528, 0.8472, 0.4373], ["V", "6c", 0, 0, 0.1353], ["V", "6c", 0, 0, 0.3173], ["O", "3b", 0, 0, 0.5], ["O", "6c", 0, 0, 0.2009], ["O", "6c", 0, 0, 0.3842], ["O", "18h", 0.1256, 0.8744, 0.7074], ["O", "18h", 0.1287, 0.8713, 0.1159]], "relaxed_in": "r²SCAN", "starting_structure": "a guess, made by putting other elements into another crystal's structure, and relaxing or resizing it with learned potentials"}, "ground_state": {"method": "r²SCAN", "program": "dft", "energy_above_hull_meV_per_atom": 0, "magnetic_order": "none"}, "notes_on_the_results": {"notes": ["The holes are so heavy that they may hop rather than move in bands, which the calculation assumes.", "The bands are r²SCAN's, corrected by a fit to HSE06's own levels at 18 k-points. Near the edges the fit misses a point that is left out of it by about 1 meV, on average.", "The bands have a gap of 4.08 eV, against a gap of 2.89 eV in r²SCAN with spin–orbit coupling.", "Within 0.3 eV of their top, the valence bands have maxima at the zone-boundary point k = (0, 0.5, 1) (one valley), at the zone-boundary point k = (0, 0.5, 1) (one valley, 0.04 eV lower) and at the zone-boundary point k = (0, 0, 1.5) (one valley, 0.28 eV lower). Here k is in the reciprocal axes of the conventional cell. Valleys with a barrier of under 15 meV between them count as one. Where two bands cross, the interpolation can make the crossing look like a valley.", "The sums count the calculated bands' states within 1.2 eV of the band edges, with BoltzTraP2's limit on the Fermi function's argument (fd._FD_XMAX) set to 60. For the second set, our script finds the mean squared velocity at each energy in bins of 0.005 meV, on up to eight randomly shifted k-meshes.", "BoltzTraP2 interpolated the bands from 60 k-points that symmetry leaves distinct, and misses further points near the edges by about 1 meV. The crystal's lattice planes lie up to 8.7 Å apart, so each k-point near a band edge was put on a line of 12 across the zone, at right angles to those planes. As a check, the sums were repeated with lines of half as many, and with a Fourier series that is smoother from one line to the next, each time with other random shifts. That changes the given tables of Seebeck coefficients and conductivities by 1% or less, with a coefficient's size taken as at least 86 μV/K and at most 500."]}, "run_times": {"this_property": ["r²SCAN+SOC single point with band energies, 4 runs (28 atoms, 25 k-points): from 10 s (bands at 4 k-points) to 48 s (bands at 24 k-points) on 16 vCPUs, summing to 1.9 min.", "Gaussian-process model of a hybrid's correction to the bands, 3 runs: 1 s each on 4 vCPUs (AMD EPYC), summing to 3 s.", "HSE06+SOC single point with band energies, 3 runs (28 atoms, 16 k-points, light settings): from 2.6 min (bands at 4 k-points) to 6.2 min (bands at 5 k-points) on 32 vCPUs (Intel Xeon), summing to 13 min.", "r²SCAN+SOC single point with band energies (28 atoms, 25 k-points, bands at 50 k-points): 64 s on 16 vCPUs (Intel Xeon).", "BoltzTraP2, band interpolation and Boltzmann transport, 3 runs (28 atoms, 13 bands): from 12 s (60 irreducible k-points) to 18 s (32 irreducible k-points) on 4 vCPUs (AMD EPYC), summing to 45 s.", "BoltzTraP2, band interpolation and search for valleys (28 atoms, 13 bands, 16 irreducible k-points): 2 s on 4 vCPUs (AMD EPYC).", "Together these used 7.5 vCPU-hours."]}}